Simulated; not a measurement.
{"material": "amorphous SiO₂/largely crystalline HfO₂ with an oxide layer of 75% Ca and 25% Na", "family": "dipole layers between amorphous silica and largely crystalline hafnia", "design": {"dopant": "Ca", "codopant": "Na", "share": 25}, "added_cations_1e14_per_cm2": {"Ca": 5.44, "Na": 1.81}, "method": "Learned potentials made this structure. NEP89 quenched the two films, and PET-MAD relaxed them, and then, with every mass set to 25 u, melted the middle of the stack at 5000 K, held it at 3200 K for 4.5 ps, cooled it to 1400 K in 9 ps and then to 100 K, and relaxed it. r²SCAN at 500 eV (PAW, Γ point, dipole correction) then relaxed it for up to 12 steps, towards 0.12 eV/Å. Atoms tagged 0 stayed where the potentials put them, and those tagged 2 moved as one body. The undoped stacks' and crystalline oxides' values were calculated beforehand in the DFT code, with the same PAW files. A threshold shift is the vacuum step of a blank, which is the same stack with a layer of HfO₂, less this stack's.", "check_against_measurements": "This method missed its check: for six elements, differences between mean shifts were 0.32 V off, where 0.25 was allowed and predicting no change gives 0.44. That supports a large change's direction, and not its size. The other quantities are unchecked. No measured shift was compared for Ca. No measured shift was compared for Na.", "limits": "There is no silicon channel, gate metal or fixed charge, and the layer was put at the interface by hand. The potentials have no explicit long-range electrostatics. PET-MAD's energies favour large dipoles more than r²SCAN's do, so it probably exaggerates differences between layers. The slab's free faces can set its gap. The melt's height is fixed by an assumed volume for each oxide, which the added thickness mostly repeats.", "note": "This is one small glass. Its step scatters from glass to glass by 0.6 to 1.2 V, depending on the layer, so only the mean of many is a prediction. A state's shares are as the DFT code divides it among the atoms, and another division would give other shares.", "zero_of_the_shifts": "The blank only adds HfO₂ to HfO₂, which should shift nothing, yet its vacuum step lies 0.26 ± 0.05 V from that of the stack with no layer, for an unknown cause. So the zero of these shifts is unsure by about that much, and those from the blank were mostly more negative than the measured ones.", "threshold_shift_of_all_cells_V": {"mean": -1.138, "standard_error": 0.086, "cells": 128, "mean_from_the_stack_with_no_layer": -0.874}, "r2SCAN": {"vacuum_step_hafnia_less_silica_eV": -1.479, "slab_gap_eV": 4.025, "highest_filled_state_shares": {"O": 0.93, "Si": 0.01, "Hf": 0.04, "Ca": 0.02, "Na": 0.0}, "lowest_empty_state_shares": {"O": 0.4, "Si": 0.0, "Hf": 0.6, "Ca": 0.0, "Na": 0.0}, "threshold_shift_V": -0.181, "largest_force_left_eV_per_angstrom": 0.118, "dopants": {"Ca": {"effective_coordination_number": 4.88, "oxygen_bond_angstrom": 2.344, "share_of_its_oxygens_on_Si": 0.45, "share_of_its_oxygens_on_Hf": 0.59}, "Na": {"effective_coordination_number": 3.82, "oxygen_bond_angstrom": 2.314, "share_of_its_oxygens_on_Si": 0.0, "share_of_its_oxygens_on_Hf": 1.0}}, "Si_O_Si_bridges": 45, "oxygens_on_one_Si": 6, "O_O_bonds": 0}, "structure_from_the_learned_potentials": {"cell_angstrom": [10.5, 10.5, 29.0], "elements": "O O O O O O Si O O O O Si O Si O O O O O O Si Si O O O Si O O Si Si O O Si O O O Si Si O O O Si O Si O Si O O O O O Si Si Si O O Si Si O Si O Si O Si O O O Si O O O Si O Hf Hf O O Hf O Hf Hf O O Hf O O Hf O O O O O Hf Hf Hf O O O O O O Hf O Hf O O O Hf O Hf O Hf Hf Hf O O Hf O O O O O O Hf O O O O O O O O Hf O O O Hf Hf O O Hf Hf O O Ca O Ca O O Ca O Ca Na O Ca Na Ca O O", "tags": "011100101001001010101011100101000010110010110100011001110010010011011101122211221122222221111111222122221222111221111121211112221121122121222111111111111111111", "positions_angstrom": [[5.513, 0.102, 5.793], [9.702, 0.468, 9.954], [10.453, 6.26, 12.549], [6.177, 7.181, 10.767], [1.048, 9.253, 6.556], [4.401, 6.578, 8.681], [4.32, 3.479, 9.899], [0.268, 1.223, 5.752], [6.863, 2.66, 11.75], [9.171, 1.807, 7.738], [7.974, 6.078, 5.624], [6.478, 3.778, 12.884], [6.774, 4.021, 6.602], [9.333, 6.546, 8.365], [8.169, 0.27, 12.11], [2.059, 8.61, 8.87], [9.711, 8.701, 11.495], [5.366, 3.629, 8.683], [9.579, 6.611, 9.979], [2.837, 3.448, 9.243], [5.105, 7.689, 9.649], [8.251, 4.642, 6.402], [4.202, 4.738, 10.969], [6.916, 5.221, 12.311], [4.853, 3.828, 13.279], [6.03, 10.327, 8.807], [4.247, 4.987, 6.639], [6.365, 0.308, 10.281], [10.263, 1.562, 8.89], [2.415, 8.715, 10.441], [8.074, 7.434, 7.811], [4.642, 2.486, 6.384], [9.298, 1.867, 6.118], [9.106, 3.44, 5.68], [0.141, 0.571, 12.379], [2.879, 0.58, 6.292], [5.86, 1.336, 11.44], [0.916, 4.902, 12.616], [4.71, 0.629, 8.266], [7.489, 8.835, 5.697], [5.445, 0.654, 12.802], [4.408, 0.924, 6.676], [1.493, 7.539, 11.055], [1.768, 0.796, 12.285], [7.22, 0.104, 7.753], [3.961, 5.026, 12.544], [5.75, 8.758, 8.57], [9.016, 5.047, 7.791], [2.831, 7.26, 6.736], [1.966, 2.165, 11.409], [2.219, 10.086, 11.263], [1.318, 0.357, 6.672], [1.547, 7.996, 7.463], [1.597, 3.273, 10.297], [2.486, 5.168, 13.223], [1.275, 4.659, 11.044], [7.268, 7.373, 6.377], [4.265, 6.544, 7.059], [7.007, 7.592, 13.425], [5.257, 3.793, 7.071], [1.049, 0.831, 8.209], [6.255, 6.722, 12.338], [5.643, 7.14, 6.417], [7.098, 10.354, 6.141], [4.623, 2.15, 10.736], [3.983, 8.382, 10.578], [0.276, 7.023, 7.745], [9.508, 10.313, 11.433], [4.709, 6.425, 12.945], [0.197, 2.935, 9.572], [8.124, 0.929, 5.48], [10.407, 7.262, 11.241], [0.328, 10.143, 17.516], [0.417, 1.94, 23.09], [0.418, 7.195, 23.088], [5.67, 3.093, 23.511], [3.587, 7.756, 18.478], [7.371, 2.021, 15.733], [9.171, 8.344, 23.513], [9.168, 9.78, 21.984], [0.278, 0.804, 19.329], [9.243, 9.965, 19.8], [2.162, 8.342, 23.514], [7.417, 7.196, 23.093], [7.417, 0.691, 21.503], [3.917, 0.69, 21.501], [2.168, 4.529, 21.991], [5.668, 8.344, 23.52], [9.168, 5.902, 23.461], [5.631, 4.719, 19.855], [3.982, 10.125, 17.643], [7.413, 2.133, 17.77], [5.569, 8.773, 17.901], [2.186, 8.95, 17.649], [7.419, 0.788, 19.353], [8.908, 7.194, 19.2], [7.421, 3.417, 21.696], [3.917, 5.942, 21.506], [0.42, 5.933, 21.508], [6.149, 0.485, 15.52], [0.419, 3.408, 21.699], [3.917, 7.193, 23.092], [5.664, 0.653, 23.458], [2.166, 9.778, 21.983], [9.033, 7.715, 16.297], [0.417, 8.657, 21.69], [2.17, 5.9, 23.462], [5.669, 4.533, 21.987], [2.299, 0.926, 13.783], [4.053, 0.816, 19.351], [0.759, 7.812, 18.544], [5.667, 9.781, 21.989], [9.171, 4.531, 21.99], [7.402, 5.882, 19.396], [5.633, 9.955, 19.812], [9.176, 4.729, 19.89], [5.484, 3.394, 17.992], [4.176, 5.074, 17.623], [2.165, 3.09, 23.519], [5.517, 3.05, 16.078], [3.918, 3.416, 21.702], [5.765, 1.965, 19.575], [0.564, 2.261, 18.013], [4.051, 6.044, 19.353], [7.423, 4.775, 17.753], [9.166, 0.65, 23.457], [3.918, 8.664, 21.703], [0.417, 0.683, 21.505], [2.173, 5.214, 19.78], [9.251, 3.033, 16.14], [7.416, 5.943, 21.509], [3.701, 2.403, 18.268], [9.294, 8.707, 17.928], [9.168, 3.092, 23.516], [5.666, 5.902, 23.461], [2.227, 7.941, 16.025], [7.418, 1.947, 23.086], [0.28, 6.059, 19.372], [7.417, 8.664, 21.702], [2.166, 0.648, 23.455], [3.916, 1.943, 23.087], [9.279, 3.433, 18.034], [2.15, 10.374, 19.699], [5.729, 7.625, 16.313], [3.913, 6.547, 15.766], [0.206, 3.752, 13.414], [7.162, 9.86, 13.89], [9.102, 1.985, 19.587], [5.928, 7.22, 19.173], [4.38, 1.483, 14.606], [7.378, 3.423, 14.149], [0.212, 1.36, 15.71], [2.124, 3.828, 17.889], [7.445, 9.685, 17.942], [7.464, 6.449, 15.49], [0.39, 6.533, 15.892], [9.077, 2.26, 12.981], [0.136, 5.018, 17.724], [8.766, 0.865, 14.792]]}, "structure_after_r2SCAN": {"cell_angstrom": [10.5, 10.5, 29.0], "elements": "O O O O O O Si O O O O Si O Si O O O O O O Si Si O O O Si O O Si Si O O Si O O O Si Si O O O Si O Si O Si O O O O O Si Si Si O O Si Si O Si O Si O Si O O O Si O O O Si O Hf Hf O O Hf O Hf Hf O O Hf O O Hf O O O O O Hf Hf Hf O O O O O O Hf O Hf O O O Hf O Hf O Hf Hf Hf O O Hf O O O O O O Hf O O O O O O O O Hf O O O Hf Hf O O Hf Hf O O Ca O Ca O O Ca O Ca Na O Ca Na Ca O O", "tags": "011100101001001010101011100101000010110010110100011001110010010011011101122211221122222221111111222122221222111221111121211112221121122121222111111111111111111", "positions_angstrom": [[5.513, 0.102, 5.793], [9.729, 0.494, 9.989], [10.509, 6.228, 12.566], [6.255, 7.239, 10.655], [1.048, 9.253, 6.556], [4.401, 6.578, 8.681], [4.316, 3.484, 9.891], [0.268, 1.223, 5.752], [6.891, 2.69, 11.516], [9.171, 1.807, 7.738], [7.974, 6.078, 5.624], [6.538, 3.836, 12.638], [6.774, 4.021, 6.602], [9.333, 6.546, 8.365], [8.216, 0.227, 12.103], [2.059, 8.61, 8.87], [9.769, 8.662, 11.478], [5.366, 3.629, 8.683], [9.598, 6.574, 9.981], [2.837, 3.448, 9.243], [5.11, 7.695, 9.62], [8.251, 4.642, 6.402], [4.215, 4.792, 10.898], [6.964, 5.262, 12.044], [4.955, 3.881, 13.135], [6.03, 10.327, 8.807], [4.247, 4.987, 6.639], [6.314, 0.276, 10.304], [10.263, 1.562, 8.89], [2.438, 8.697, 10.44], [8.074, 7.434, 7.811], [4.642, 2.486, 6.384], [9.298, 1.867, 6.118], [9.106, 3.44, 5.68], [0.2, 0.507, 12.4], [2.879, 0.58, 6.292], [5.855, 1.365, 11.425], [1.008, 4.885, 12.592], [4.71, 0.629, 8.266], [7.489, 8.835, 5.697], [5.573, 0.814, 12.884], [4.408, 0.924, 6.676], [1.529, 7.508, 11.053], [1.812, 0.805, 12.253], [7.22, 0.104, 7.753], [4.045, 5.09, 12.477], [5.75, 8.758, 8.57], [9.016, 5.047, 7.791], [2.831, 7.26, 6.736], [1.906, 2.128, 11.308], [2.283, 10.062, 11.282], [1.318, 0.357, 6.672], [1.547, 7.996, 7.463], [1.578, 3.28, 10.25], [2.568, 5.225, 13.155], [1.293, 4.668, 11.008], [7.268, 7.373, 6.377], [4.265, 6.544, 7.059], [7.173, 7.648, 13.232], [5.257, 3.793, 7.071], [1.049, 0.831, 8.209], [6.372, 6.771, 12.2], [5.643, 7.14, 6.417], [7.098, 10.354, 6.141], [4.578, 2.155, 10.755], [4.0, 8.354, 10.583], [0.276, 7.023, 7.745], [9.56, 10.265, 11.448], [4.822, 6.492, 12.86], [0.167, 2.967, 9.535], [8.124, 0.929, 5.48], [10.445, 7.216, 11.231], [0.578, 10.919, 17.052], [0.655, 2.76, 22.596], [0.656, 8.015, 22.594], [5.908, 3.913, 23.018], [3.873, 8.595, 17.87], [7.569, 2.4, 15.524], [9.409, 9.164, 23.019], [9.406, 10.6, 21.49], [0.538, 1.583, 18.852], [9.524, 10.746, 19.348], [2.4, 9.162, 23.02], [7.655, 8.016, 22.599], [7.655, 1.51, 21.01], [4.154, 1.51, 21.008], [2.405, 5.349, 21.498], [5.906, 9.164, 23.027], [9.406, 6.722, 22.968], [5.873, 5.552, 19.372], [4.05, 11.028, 17.047], [7.605, 2.969, 17.476], [5.83, 9.772, 17.181], [2.395, 9.706, 17.08], [7.65, 1.564, 18.941], [9.179, 7.98, 18.736], [7.659, 4.237, 21.203], [4.155, 6.762, 21.012], [0.658, 6.753, 21.015], [6.311, 0.718, 15.669], [0.657, 4.227, 21.205], [4.155, 8.013, 22.599], [5.902, 1.472, 22.964], [2.404, 10.598, 21.489], [9.138, 8.517, 15.825], [0.655, 9.477, 21.196], [2.408, 6.72, 22.969], [5.907, 5.353, 21.493], [2.386, 1.109, 13.711], [4.232, 1.593, 18.881], [0.998, 8.543, 17.97], [5.905, 10.601, 21.495], [9.409, 5.351, 21.496], [7.625, 6.718, 18.908], [5.819, 10.744, 19.252], [9.414, 5.507, 19.393], [5.687, 4.118, 17.602], [4.476, 5.865, 17.099], [2.403, 3.909, 23.026], [5.679, 3.383, 15.784], [4.156, 4.236, 21.208], [5.945, 2.737, 19.177], [0.814, 3.063, 17.552], [4.335, 6.904, 18.796], [7.648, 5.574, 17.262], [9.404, 1.47, 22.963], [4.156, 9.484, 21.21], [0.655, 1.503, 21.011], [2.434, 6.073, 19.233], [9.322, 3.567, 15.76], [7.654, 6.763, 21.015], [3.86, 3.259, 17.944], [9.548, 9.487, 17.458], [9.406, 3.912, 23.023], [5.904, 6.722, 22.967], [2.454, 8.7, 15.462], [7.656, 2.766, 22.592], [0.517, 6.817, 18.842], [7.654, 9.484, 21.208], [2.404, 1.468, 22.961], [4.154, 2.762, 22.594], [9.512, 4.168, 17.595], [2.379, 11.126, 19.266], [5.994, 8.452, 15.714], [4.172, 7.332, 15.26], [0.383, 3.65, 13.345], [7.326, 9.944, 14.011], [9.368, 2.75, 19.148], [6.233, 8.036, 18.471], [4.45, 1.642, 14.696], [7.527, 3.501, 13.818], [0.427, 2.072, 15.222], [2.351, 4.661, 17.33], [7.774, 10.489, 17.574], [7.692, 6.929, 15.36], [0.558, 7.43, 15.26], [9.1, 2.306, 12.645], [0.304, 5.795, 17.173], [8.891, 1.191, 14.643]]}, "run_times": ["melt and quench of 2 cells with the learned potential PET-MAD, 64 runs (159 atoms): 2,047 to 5,089 s each on 4 vCPUs (AMD EPYC, Intel Xeon).", "r²SCAN relaxation, 128 runs (159 atoms): 94 to 1,174 s each on 16 vCPUs (AMD EPYC, Intel Xeon).", "HSE06 single point, 4 runs (159 atoms): 416 to 817 s each on 16 vCPUs (AMD EPYC, Intel Xeon)."]}